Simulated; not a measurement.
{"formula": "TlOs2O2Cl6", "space_group": "C2/m", "property": "relaxed structure and formation energy", "method": {"name": "r²SCAN+rVV10", "program": "dft", "known_error": "On layered crystals in our tests, it missed measured formation enthalpies by 0.08 eV per atom and volumes by 1.9% on average. Its competing phases and elements may have used any of our builds. Put on one zero, their energies agreed within 0.13 meV per atom in nine of ten, but about one magnetic run in fifty ended in another state."}, "notes": ["A learned potential took the relaxation's first steps, and DFT finished it. No distortion of lower symmetry was looked for, except any that an order of spins or orbitals brings, so the crystal may be unstable against one.", "In our tests the cohesive energies of 22 transition metals missed by 0.4 eV per atom on average, and a compound carries its elements' errors in proportion.", "Without spin–orbit coupling, which lowers free atoms of Tl, Pb, Bi and Po, the cohesive energy is too high.", "The states at the Fermi level are averaged over about 0.1 eV.", "A label such as Cl1 counts that element's sites, in the structure's order.", "The formation energy is relative to hcp Tl, hcp Os, O₂ molecules and Cl₂ molecules.", "Our list of phases has no other structure of this formula, so none was compared."], "values": {"formation_energy_eV_per_atom": -0.958, "energy_above_hull_meV_per_atom": 0, "cohesive_energy_eV_per_atom": 3.97, "band_gap_eV": 0.0, "states_at_fermi_level_per_eV_per_atom": 0.38, "unenhanced_sommerfeld_coefficient_mJ_per_K2_per_mol_of_atoms": 0.89, "density_g_per_cm3": 6.09, "volume_Å3_per_atom": 20.57, "magnetic_order": "none", "formation_energy_with_spin_orbit_eV_per_atom": -0.957, "band_gap_with_spin_orbit_eV": 0.0, "states_at_fermi_level_with_spin_orbit_per_eV_per_atom": 0.36, "dimensions_of_bonding": 2, "is_polar": false, "nearest_neighbours_Å": {"Os–O": 1.83, "Os–Cl": 2.33, "Tl–Cl": 3.15}, "neighbours": {"Tl": "8 Cl (4 at 3.15 and 4 at 3.25 Å) and 2 Tl at 3.67 Å [TlCl₈ cube; 2 more Cl at 3.87 Å]", "Os": "2 O at 1.83 Å (179° apart) and 4 Cl at 2.33 to 2.41 Å [OsO₂Cl₄ octahedron, angles 83 to 95°]", "O": "2 Os at 1.83 Å (179° apart)", "Cl1": "1 Os at 2.35 Å and 2 Tl at 3.25 Å", "Cl2": "2 Os at 2.40 and 2.41 Å (97° apart)", "Cl3": "1 Os at 2.33 Å and 2 Tl at 3.15 Å"}, "shortest_distances_of_other_pairs_Å": {"Os–Os": 3.61}, "lowest_mixture_of_other_formulas": [{"formula": "TlOsOCl4", "space_group": "C2/m", "share_of_atoms": 0.636, "formation_energy_eV_per_atom": -0.987, "structure_is_by_analogy": true}, {"formula": "OsOCl2", "space_group": "Immm", "share_of_atoms": 0.364, "formation_energy_eV_per_atom": -0.879, "structure_is_from": "the Materials Project"}], "energy_above_that_mixture_meV_per_atom": -11}, "structure": {"cell": {"a": 11.824, "b": 3.669, "c": 11.038, "beta": 109.05}, "sites": [["Tl", "2a", 0, 0, 0], ["Os", "4i", 0.4949, 0, 0.3348], ["O", "4i", 0.0055, 0, 0.6636], ["Cl", "4i", 0.3464, 0, 0.1326], ["Cl", "4i", 0.3576, 0, 0.4553], ["Cl", "4i", 0.3605, 0, 0.7666]], "relaxed_in": "r²SCAN+rVV10", "before_relaxation": {"source": "a guess, made by putting other elements into another crystal's structure, and relaxing or resizing it with learned potentials", "space_group": "C2/m", "cell": {"a": 12.346, "b": 3.686, "c": 10.998, "beta": 108.04}, "sites": [["Tl", "2a", 0, 0, 0], ["Os", "4i", 0.4962, 0, 0.3349], ["O", "4i", 0.0041, 0, 0.6624], ["Cl", "4i", 0.3538, 0, 0.136], ["Cl", "4i", 0.3615, 0, 0.4558], ["Cl", "4i", 0.3626, 0, 0.7653]]}}, "notes_on_the_results": {"notes": ["The values with spin–orbit coupling rest on a further run, with no atom moved. All the others leave it out. The coupling's change in the states at the Fermi level is only rough, above all near a band's edge, since its tetrahedra aren't corrected for the bands' curvature.", "The hull is built from a list of measured and predicted phases of these elements, in the same method. Most of those were relaxed by a learned potential and then loosely by DFT, which in a few left the potential's cell as it was. Where a further search of such a phase's structure and magnetic order ended lower and lowers the hull, that result counts.", "Through its 8 Cl, Tl shares faces with 2 Tl, and edges with 4 Os. Through its 2 O and 4 Cl, Os shares edges with 2 Tl and 1 Os, and corners with 2 Os (Os–O–Os 179°).", "The strongest bonds, judged by their lengths, form layers, and the shortest contact between those is Cl–Cl at 3.45 Å.", "The relaxed crystal is itself among the listed phases, one built by analogy with a form of TlW₂O₂Cl₆.", "No lower state came from starting with parallel or opposed spins."]}, "run_times": {"relaxation_and_ground_state": ["The learned potential PET-MAD, first guess at the structure, which DFT may not use (11 atoms): 12 s on 4 vCPUs (Intel Xeon).", "r²SCAN+rVV10 single point, 5 runs (11 atoms): from 22 s (135 k-points, light settings) to 23 s (144 k-points, light settings) on 4 vCPUs (Intel Xeon), summing to 1.9 min.", "r²SCAN+rVV10 single point, 8 runs (spin-polarised, light settings): from 9 s (11 atoms, 135 k-points) to 30 s (22 atoms, 72 k-points) on 16 vCPUs (Intel Xeon), summing to 2.3 min.", "r²SCAN+rVV10 relaxation, 2 runs (11 atoms): 13 s (432 k-points, 5 steps) and 20 s (180 k-points, 7 steps) on 16 vCPUs.", "r²SCAN+rVV10 single point with band energies (11 atoms, 225 k-points, bands at 277 k-points): 22 s on 16 vCPUs (Intel Xeon).", "r²SCAN+rVV10 single point with density of states (11 atoms, 108 k-points, 864-point k-mesh for the density of states): 18 s on 16 vCPUs (Intel Xeon).", "r²SCAN+rVV10+SOC single point with density of states (11 atoms, 108 k-points, 864-point k-mesh for the density of states): 65 s on 16 vCPUs (Intel Xeon).", "Together these used 82 vCPU-minutes."]}}